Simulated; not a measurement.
{"formula": "LiTl2CuSe2", "space_group": "Ibam", "property": "refractive index and optical absorption", "method": {"name": "r²SCAN+rVV10 by independent particles, moved to HSE06's gap, without excitons, local fields, phonons or spin–orbit coupling", "program": "dft", "known_error": "In our tests on 54 crystals with direct gaps over 1.2 eV, it missed the refractive index measured below the gap by 3% on average, while Abbe numbers were about a quarter too high, and absorption near the edge was often only half the measured."}, "notes": ["Local fields would lower the index and the absorption most for light polarised perpendicular to its layers. In our tests on four layered semiconductors, that index less the one within the layers was 0.2 to 0.6 too high, so a large birefringence may be half the real one, and a small one many times too small or of the wrong sign. If p, d or f levels of Tl form a band edge, spin–orbit coupling mixes them, which can brighten a weak or forbidden transition, though not one that parity forbids, and can shrink the spread between polarisations.", "The onsets share the error of HSE06's gap. In our tests on 80 compounds of Cu or Ag, HSE06 missed the measured gap by 0.35 eV on average, and was usually too narrow.", "Coordinates of k are in the reciprocal axes of the conventional cell.", "The remaining notes are on the crystal's structure and ground state.", "r²SCAN+rVV10 puts Cu's and Ag's filled d levels too high, so such a compound's gap is typically 0.6 to 1.1 eV too narrow, and can close.", "With spin–orbit coupling a gap in r²SCAN+rVV10 is usually too narrow, so it needn't be nearer the real one than the gap without."], "caution": "Some of these results are doubtful; see the notes after them.", "structure": {"cell": {"a": 5.795, "b": 16.476, "c": 5.746}, "sites": [["Li", "4a", 0, 0, 0.25], ["Tl", "8j", 0.2441, 0.3262, 0], ["Cu", "4b", 0.5, 0, 0.25], ["Se", "8j", 0.2463, 0.5901, 0]], "relaxed_in": "r²SCAN+rVV10", "starting_structure": "a calculated one from the Alexandria database"}, "values": {"refractive_index_at_long_wavelengths": 3.2, "electronic_permittivity": 10.3, "refractive_index_at_589_nm": 4.17, "refractive_index_at_589_nm_by_polarisation": {"along a": 4.42, "along b": 3.92, "along c": 4.18}, "birefringence_at_long_wavelengths": 0.205, "birefringence_at_589_nm": 0.492, "abbe_number": null, "onset_of_direct_absorption_at_1_per_μm_eV": 1.55, "onset_above_band_gap_eV": 0.75, "onset_of_direct_absorption_at_10_per_μm_eV": 1.99, "direct_absorption_at_589_nm_per_μm": 16, "efficiency_of_an_ideal_solar_cell_0.5_μm_thick_by_direct_absorption_percent": 13.7}, "ground_state": {"method": "r²SCAN+rVV10", "program": "dft", "energy_above_hull_meV_per_atom": 26, "magnetic_order": "none"}, "notes_on_the_results": {"notes": ["Every transition is moved up by 0.45 eV, which makes the least direct gap 1.17 eV, as in HSE06. The band gap in HSE06 is 0.80 eV, and without phonons nothing is absorbed between the two.", "The transition across r²SCAN+rVV10's least direct gap, at a point near k = (0, 0.01, 0.27), is weak: its Kane energy 2|p|²/m is 0.01 eV, as a mean over polarisations (0.03 along a, 0.00 along b and 0.00 along c). The first transition at that point whose mean Kane energy is 1 eV or more lies 1.24 eV higher.", "Direct absorption that is under 1 per μm, but can still matter in a thick piece, begins at the least direct gap of 1.17 eV.", "Some polarisation reaches 1 per μm at 1.44 eV, and at 1.60 eV all of them do, a spread of 0.16 eV. By axis, it is first reached at 1.55 eV along a, 1.44 eV along b and 1.60 eV along c.", "Up to 8 eV, the mean ε₂, smoothed by 0.1 eV, has peaks of 13 at 2.9 eV and 12 at 5.0 eV.", "Light of 589 nm lies above the direct gap, so the index there is the real part of a complex one, which we haven't tested and which can change fast with the wavelength. The mean index doesn't rise from 656 nm to 486, where it is 3.98 and 3.83, so it has no Abbe number.", "Sunlight (AM1.5G) offers 54.7 mA/cm² above the band gap of 0.80 eV, of which a film 500 nm thick on a mirror, with no reflection at its front, absorbs 29.9 by direct transitions. With only the radiative loss of a perfect absorber with that gap, a film's efficiency would be 13.7%. With so indirect a gap a real film also absorbs with a phonon's help, as silicon does, and could be far more efficient.", "Spin–orbit coupling, which is left out, narrows the least direct gap by 0.06 eV, and may move the onsets by as much."]}, "run_times": {"this_property": ["HSE06 single point with band energies (12 atoms, 64 k-points, bands at 8 k-points): 79 s on 16 vCPUs (Intel Xeon).", "HSE06 single point (12 atoms, 64 k-points): 32 s on 16 vCPUs (Intel Xeon).", "r²SCAN+rVV10 single point with independent-particle optics (12 atoms, 144 k-points, 132 bands, k·p interpolation between the k-points): 2.9 min on 4 vCPUs (Intel Xeon).", "r²SCAN+rVV10 single point with independent-particle optics (12 atoms, 144 k-points, 1 k-point for the optics, 18 empty bands): 74 s on 4 vCPUs (Intel Xeon).", "Together these used 46 vCPU-minutes."]}}